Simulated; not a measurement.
{"formula": "Ag2RhF6", "space_group": "P4_2/mnm", "property": "orbital make-up of the electronic states", "method": {"name": "r²SCAN, with Löwdin's projections of the states", "program": "our DFT code", "known_error": "In our tests on 61 crystals, our DFT code and VASP agreed within 0.05 eV on a centre and 1 point on a share nine times in ten, but another choice of orbitals often changes a share by 10 to 60% of itself, and typically moves a centre by 0.1 eV, or by 0.3 for an early metal's d and 0.7 for a metal's p."}, "notes": ["Our DFT code projects the states on free atoms' orbitals, made orthogonal by Löwdin's method, and our own script averages over energy, so counts and shares are approximate.", "A shell's centre is the mean energy of the middle 80% of its filled states, over all its element's atoms, and its marks are the means around their 10% and 90% points. Its count includes its share of the bonds, so a formally empty shell has one too.", "What a shell has below the lowest energy that is counted, as in the 2s bands of N, O and F, is left out, so its count can be short.", "Energies are from the Fermi level, and states are counted down to −12 eV. A shell may have gaps between its marks, so its centre is a mean and needn't be a level. Weight in a distant band can pull a mark far out, and the centre too.", "Densities of states are of both spins, and are converged to about 5%, except beside narrow peaks and in dips. Those at the Fermi level are averaged over about 0.1 eV, so beside a steep edge they take in its tail.", "The rest of the states lies in shells that aren't named, such as most elements' outer s, or in no orbital, as between the atoms. Most metals' empty p shells aren't projected on, so their neighbours' counts and shares take in part of that weight.", "The remaining notes are on the crystal's structure and ground state.", "Without a U, r²SCAN can turn an insulating oxide or halide with moments into a metal.", "r²SCAN can give a metal moments that are too large, or that the real one lacks, and can choose the wrong order."], "caution": "The crystal's structure or ground state is in some doubt; see the notes after the results.", "values": {"filled_shells": {"Ag 4d": {"electrons_per_atom": 9.8, "centre_eV": -1.43, "lower_mark_eV": -3.4, "upper_mark_eV": -0.6}, "Rh 4d": {"electrons_per_atom": 6.8, "centre_eV": -2.8, "lower_mark_eV": -6.7, "upper_mark_eV": -0.3}, "F 2p": {"electrons_per_atom": 5.6, "centre_eV": -4.52, "lower_mark_eV": -6.3, "upper_mark_eV": -2.1}}, "states_at_the_fermi_level_per_eV_per_atom": 0.66, "mean_states_per_eV_per_atom_in_ranges_from_the_fermi_level": {"−1.5 to 0 eV": 1.26, "−0.3 to 0 eV": 0.56, "0 to 0.3 eV": 0.36, "0 to 1.5 eV": 0.073}, "shares_at_the_fermi_level_percent": {"Rh 4d": 42, "Ag 4d": 29, "F 2p": 27, "the rest": 3}, "states_at_the_fermi_level_per_eV_per_atom_of_its_element": {"Ag 4d": 0.85, "Rh 4d": 2.49, "F 2p": 0.27}}, "structure": {"cell": {"a": 5.062, "c": 10.425}, "sites": [["Ag", "4e", 0, 0, 0.3369], ["Rh", "2a", 0, 0, 0], ["F", "4f", 0.2708, 0.2708, 0], ["F", "8j", 0.3196, 0.3196, 0.3592]], "relaxed_in": "r²SCAN", "starting_structure": "a calculated one from the Open Quantum Materials Database"}, "ground_state": {"method": "r²SCAN", "program": "our DFT code", "energy_above_hull_meV_per_atom": 0, "magnetic_order": "ferromagnetic"}, "notes_on_the_results": {"notes": ["Within 1.5 eV of the Fermi level the density of states, per eV and atom and averaged over about 0.1 eV, is highest (2.59) at the lower end of that range. Within 1.5 eV of the Fermi level it is lowest (0.000) at +1.10 eV.", "The remaining notes are on the crystal's structure and ground state.", "The ground state leaves out spin–orbit coupling, which is strong on Rh, and can change or remove the moments, and with them the order and any gap."]}, "run_times": {"this_property": ["Our DFT code, r²SCAN single point with density of states (18 atoms, 196 k-points, 1,183-point k-mesh for the density of states, spin-polarised): 60 s on 16 vCPUs (AMD EPYC)."]}}